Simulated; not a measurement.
{"formula": "SrAl2Te4", "space_group": "I4/m", "property": "band gap", "method": {"name": "HSE06, without phonons or spin–orbit coupling, but for the values that name the coupling", "program": "dft", "known_error": "In our tests on 150 semiconductors to which it gave 1 to 4 eV, HSE06 missed the measured gap by 0.3 eV on average, and was up to about 1 eV too narrow in ionic ones."}, "notes": ["The change that spin–orbit coupling makes to the gap is from HSE06 made self-consistent with it.", "In our tests on 16 gaps under 4 eV, HSE06 with the coupling was 0.2 eV narrower than measured on average, and it can be 1 eV narrower in an ionic crystal.", "Coordinates of k are in the reciprocal axes of the conventional cell."], "caution": "The crystal's structure or ground state is in some doubt; see the notes after the results.", "values": {"band_gap_eV": 2.28, "gap_type": "indirect", "valence_top_at": "Γ", "conduction_bottom_at": "zone-boundary point k = (1, 0, 0)", "least_direct_gap_eV": 2.8, "least_direct_gap_at": "zone-boundary point k = (1, 0, 0)", "band_gap_with_spin_orbit_eV": 2.07, "least_direct_gap_with_spin_orbit_eV": 2.77}, "structure": {"cell": {"a": 8.485, "c": 6.62}, "sites": [["Sr", "2a", 0, 0, 0], ["Al", "4d", 0, 0.5, 0.25], ["Te", "8h", 0.1869, 0.3479, 0]], "relaxed_in": "r²SCAN+rVV10", "starting_structure": "a calculated one from the Alexandria database"}, "ground_state": {"method": "r²SCAN+rVV10", "program": "dft", "energy_above_hull_meV_per_atom": 80, "band_gap_eV": 1.99, "band_gap_with_spin_orbit_eV": 1.79, "magnetic_order": "none"}, "notes_on_the_results": {"notes": ["The remaining notes are on the crystal's structure and ground state.", "The crystal lies 80 meV per atom above another structure of this formula, one built by analogy with a form of BaAl₂Te₄, in space group P4/nbm."]}, "run_times": {"this_property": ["HSE06 single point with band energies, 2 runs (7 atoms): 7 s (3×3×3 k-mesh, bands at 1 k-point) and 9 s (45 k-points, bands at 4 k-points) on 16 vCPUs (AMD EPYC).", "HSE06+SOC single point with band energies (7 atoms, 3×3×3 k-mesh, bands at 1 k-point): 37 s on 16 vCPUs (AMD EPYC).", "Together these used 14 vCPU-minutes."]}}